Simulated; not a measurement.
{"compound": "Cu(tmeda)(hfac)2", "formula": "C16H18CuF12N2O4", "g_per_mol": 593.9, "ligands_with_charges_guessed_from_their_bond_lengths": {"tmeda": "CN(C)CCN(C)C, bound by 2 N", "hfac": "FC(F)(F)C(=O)C=C([O-])C(F)(F)F, bound by 2 O"}, "crystal": "The start is a measured structure (at 108 K, Bandoli et al., 2009, doi:10.1039/b904145a; COD 7201054). As it's used here, it's in Fdd2 and is made of molecules, with 2 C16H18CuF12N2O4 in a primitive cell.", "method": "Plane-wave PAW DFT in VASP 6.6.1, at 520 eV, without spin–orbit coupling. rev-vdW-DF2 relaxed the crystal, with its cell and in its starting symmetry unless a mode at Γ proved clearly unstable, and the free molecule. r²SCAN-D4, r²SCAN+rVV10 and, in all but the dearest crystals, PBE0-D4 are single points on those structures. The compound is taken to stay this crystal and to evaporate whole: melting, other crystal forms, the loss of a ligand and decomposition weren't calculated, so a value doesn't show that it can be sublimed. Each molecule is in a cube that keeps it over 9 Å from its images, with a dipole correction. The crystal's k-mesh is 2×2×2 for its energies, in a primitive cell of 9.9×10.2×13.6 Å, and repeats over at least 10.5 Å for its relaxation. PBE0's exact exchange is cut off at 7 Å in both phases. No larger or smaller molecule was tried in the vapour. Every method shares rev-vdW-DF2's harmonic vibrations. The crystal has no thermal expansion or disorder, which overstates the entropy of sublimation and the pressure. The gas is ideal, with one conformer and any mirror image. Above its melting point the real pressure is the liquid's, which is lower. The vibrations come from finite differences, of 0.007 Å in the gas and 0.015 Å in the crystal, in a cell of 318 atoms at one k-point, with Phonopy and no dipole–dipole correction. Imaginary modes count as real, and none as under 8 cm⁻¹. By our own approximation, each group that can turn has a weak further spring, so that its entropy tends to a free rotor's and doesn't grow without limit.", "known_errors": ["In a check against measurements, rev-vdW-DF2 met our marks for enthalpies and temperatures, but missed our mark for changes between like compounds. They're mostly halides, carbonyls, cyclopentadienyls and β-diketonates, with no amide or alkoxide. Some vibrations, single points and gases' shapes were redone after its first scores.", "On 69 measured crystals the enthalpy's mean error was 13% in rev-vdW-DF2, 13% in r²SCAN-D4, 19% in r²SCAN+rVV10 and 11% in PBE0-D4, with biases of +8%, +3%, +17% and +3%. Part of that is the measurements', as two of one compound differ by 13% on average, in the 39 that have several. In rev-vdW-DF2 the change between 92 like pairs was off by 14 kJ/mol (81% of its mean size), with the right sign in 40 of the 53 changes of 10 kJ/mol or more.", "On 29, the kelvins at which a measured pressure is reached were off by 8%, 12%, 8% and 12%, in that order of methods, and the pressures by a mean 1.0, 1.6, 1.0 and 1.7 powers of ten. For the 16 metal-organics, hypothetical packings included, log10 of the calculated pressure over the measured one averaged +1.2, +1.9, +0.1 and +2.4, and 9 M(acac)3's entropies of sublimation were 12 to 20% too high, which r²SCAN+rVV10's high enthalpies offset.", "Hypothetical packings were off by 24% in 25 enthalpies and 15% in 6 temperatures, in rev-vdW-DF2. The worst temperature, ZrBr4's, was off by -44%.", "A second DFT program, our DFT code, repeated 44 early crystals' static energies on the same structures. It differed by a mean 1.5% in r²SCAN+rVV10, but was always lower in rev-vdW-DF2: by 4 to 7% for compounds with carbon, and by up to 18% for halides.", "In small crystals, 680 eV (six tested) or finer grids (five) moved the static energies by 0.6% at most. Another 3 Å on the least vacuum and the mesh's least repeat (eleven) moved them by up to 0.3%, or 2% in SbI3. A larger cell for the vibrations moved six crystals' entropies by up to 1.6%, and their lowest optical modes by up to 7%, but in 39 whose first cell had forces of over 0.04 eV/Å it moved the entropy by up to 6%, and in 17 of those a low mode by 10 to 58%. ", "For a random 30 early molecules of over 35 atoms, a longer search of the gas's shapes, from another seed, gained at most 0.6 kJ/mol (0.3% of the static energy). "], "spin": {"net_unpaired_electrons": "1", "about": "The lowest that was found in r²SCAN, for the molecule in its starting shape. It's held in both phases, with the crystal's molecules parallel.", "others_in_kJ_per_mol_above_it": {"3": 265}}, "sublimation": [{"change": "Cu(tmeda)(hfac)2, crystal → Cu(tmeda)(hfac)2, gas", "static_energy_kJ_per_mol": {"rev-vdW-DF2": 129.5, "r²SCAN-D4": 122.8, "r²SCAN+rVV10": 147.9, "range": "25.1 kJ/mol, 19% of their mean size"}, "enthalpy_at_298_K_kJ_per_mol": {"rev-vdW-DF2": 123.5, "r²SCAN-D4": 116.8, "r²SCAN+rVV10": 141.9, "range": "25.1 kJ/mol, 20% of their mean size"}, "entropy_at_298_K_and_1_bar_J_per_mol_K": 252, "zero_point_change_kJ_per_mol": -2.9}], "vapour_pressure_over_the_crystal": {"°C": [25, 75, 125, 175], "log10_Pa": {"r²SCAN-D4": [-2.3, 0.6, 2.8, 4.5], "r²SCAN+rVV10": [-6.7, -3.1, -0.5, 1.5]}, "K_at_which_it_is_133_Pa_(1_Torr)": {"rev-vdW-DF2": 403, "r²SCAN-D4": 381, "r²SCAN+rVV10": 465, "range": "84 K, 20% of their mean size"}}, "parts_of_the_first_static_energy_kJ_per_mol": {"parting_the_rigid_molecules_in_rev-vdW-DF2": 142.4, "their_relaxing_in_the_gas_in_rev-vdW-DF2": -12.9, "the_D4_term_of_r²SCAN-D4": 69.6}, "in_rev-vdW-DF2": {"mean_bonds_Å": {"measured": {"Cu–O": 2.157, "Cu–N": 2.021}, "relaxed_crystal": {"Cu–O": 2.19, "Cu–N": 2.056}, "gas": {"Cu–O": 2.145, "Cu–N": 2.078}}, "crystal": {"density_g_per_cm3": 1.766, "short_contacts_between_molecules_Å": {"F···H": 2.46, "H···H": 2.23, "F···C": 3.11}, "lowest_optical_modes_at_Γ_cm-1": "13 20 25 27 28 28 29 30 34 36 40 41", "space_group": "Fdd2", "hall_symbol": "F 2 -2d", "cell_Å_and_degrees": [17.805, 25.433, 9.866, 90.0, 90.0, 90.0], "fractional_sites": "Cu 0.0000 0.0000 0.2970; F 0.7719 0.9462 0.5803; F 0.7244 0.9744 0.3879; F 0.7254 0.5260 0.0662; F 0.9371 0.6076 0.2503; F 0.5015 0.6470 0.5900; F 0.5498 0.5793 0.6974; O 0.8685 0.9939 0.3425; O 0.9991 0.5566 0.9365; N 0.5171 0.9457 0.6457; C 0.8816 0.5412 0.0527; C 0.8453 0.5090 0.9552; C 0.9530 0.5622 0.0344; C 0.7660 0.9892 0.4970; C 0.9848 0.5991 0.1440; C 0.5834 0.9119 0.6694; C 0.9492 0.9123 0.1384; C 0.5271 0.9770 0.5197; H 0.8514 0.5506 0.1456; H 0.5880 0.8825 0.5871; H 0.5767 0.8910 0.7659; H 0.6343 0.9361 0.6735; H 0.8987 0.9363 0.1246; H 0.9443 0.8905 0.2339; H 0.9546 0.8841 0.0534; H 0.5856 0.9910 0.5173; H 0.5182 0.9520 0.4297"}, "gas": {"Cu(tmeda)(hfac)2": {"search": "The learned potential OrbMol-v2 relaxed 16 shaken starts, with any groups turned, and no other isomer tried. DFT relaxed the shape that it has in the crystal's start, and the potential's lowest. They ended within 0.3 kJ/mol.", "ligand_atoms_at_bonding_distance": "Cu has 2 N and 4 O", "dipole_D_in_r²SCAN": 9.74, "symmetry_within_0.3_Å": {"symmetry_number": 2, "is_chiral": true}, "lowest_modes_cm-1": "12 13 18 19 21 22 25 28 39 42 72 75", "structure_Å": "Cu 1.195 -0.294 0.405; F 1.502 1.323 -3.903; F 2.358 3.198 -3.142; F 0.234 3.104 -3.699; F -2.616 3.377 -0.057; F -1.836 3.001 1.961; F -2.915 1.417 0.887; F -1.743 -1.418 3.870; F -1.516 -3.532 3.316; F -3.287 -2.408 2.661; F -3.383 -1.718 -1.886; F -1.550 -2.110 -3.030; F -2.143 -0.043 -2.576; O 1.860 1.271 -1.140; O -0.122 1.092 0.971; O 0.086 -1.736 1.806; O -0.045 -0.971 -0.998; N 2.602 -1.737 -0.108; N 2.573 0.400 1.796; C -0.280 2.349 -1.085; C -1.851 -1.768 0.393; C 0.946 1.953 -1.666; C -0.690 1.913 0.173; C -1.143 -1.898 1.608; C -1.247 -1.350 -0.790; C 1.246 2.405 -3.115; C -2.025 2.439 0.734; C -1.942 -2.314 2.867; C -2.099 -1.307 -2.073; C 2.009 -3.088 -0.197; C 3.197 -1.380 -1.417; C 2.713 1.871 1.763; C 2.136 -0.016 3.148; C 3.603 -1.685 0.986; C 3.849 -0.247 1.403; H -0.945 2.995 -1.652; H -2.915 -1.988 0.380; H 2.798 -3.835 -0.406; H 1.274 -3.100 -1.012; H 1.502 -3.328 0.746; H 3.654 -0.386 -1.377; H 2.400 -1.351 -2.170; H 3.954 -2.135 -1.702; H 3.503 2.190 2.467; H 1.759 2.325 2.056; H 2.964 2.190 0.744; H 1.155 0.430 3.354; H 2.025 -1.104 3.204; H 2.868 0.329 3.902; H 3.201 -2.267 1.828; H 4.549 -2.166 0.669; H 4.266 0.331 0.565; H 4.578 -0.202 2.235"}}}, "doubts": ["Some of these results are doubtful; see the notes after them."], "notes_on_the_results": {"doubts": ["The crystal has no energy in PBE0-D4, whose run failed.", "Free Cu(tmeda)(hfac)2 has 2 modes under 15 cm⁻¹ in size. Unless it's only a group's turning, such a mode swings too far in the harmonic model, and each may overstate the pressure two to four times."]}, "run_times": ["r²SCAN single point on a molecule, to choose its spin, in VASP, 2 runs (53 atoms): 176 to 281 s each on 16 vCPUs (AMD EPYC, Intel Xeon).", "rev-vdW-DF2 relaxation of a crystal and its cell in VASP (106 atoms): 2,233 s on 16 vCPUs (AMD EPYC).", "rev-vdW-DF2 force constants of a crystal by finite differences in VASP, 20 runs (318 atoms): 5,111 to 8,452 s each on 32 vCPUs (AMD EPYC, Intel Xeon).", "phonons and free energies from the force constants, in Phonopy (106 atoms): 5 s on 4 vCPUs (AMD EPYC).", "single points on a crystal, up to r²SCAN+rVV10, in VASP (106 atoms): 13,997 s on 16 vCPUs (AMD EPYC).", "single points in VASP, with no result as it passed its time limit: 54,004 s on 32 vCPUs (Intel Xeon).", "single points in VASP, with no result as it passed its time limit: 54,004 s on 60 vCPUs (Intel Xeon).", "rev-vdW-DF2 single point on a molecule in its crystal's shape, in VASP (53 atoms): 357 s on 16 vCPUs (AMD EPYC).", "a search of a molecule's shapes, with the learned potential OrbMol-v2 (53 atoms): 169 s on 8 vCPUs (AMD EPYC).", "rev-vdW-DF2 relaxation of a molecule in VASP, 2 runs (53 atoms): 2,574 to 5,096 s each on 16 vCPUs (AMD EPYC).", "rev-vdW-DF2 force constants of a molecule by finite differences in VASP, 9 runs (53 atoms): 3,599 to 5,638 s each on 16 vCPUs (AMD EPYC).", "single points on a molecule, up to r²SCAN+rVV10, in VASP (53 atoms): 1,871 s on 16 vCPUs (AMD EPYC).", "single points on a molecule, up to PBE0, in VASP (53 atoms): 1,349 s on 16 vCPUs (AMD EPYC)."]}